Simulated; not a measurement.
{"formula": "Rb2NaCu2Cl6", "space_group": "C2/m", "property": "magnetic ordering temperature, exchange couplings and magnons", "method": {"name": "r²SCAN linear response, with a classical Monte Carlo", "program": "The DFT code and UppASD 6.0.2"}, "notes": ["These values belong to the calculated collinear order, which may well not be the real one, and another order would have others.", "The spins are turned slightly, with all the electrons free to relax, and the energy is mapped on E = −Σ J e·e over pairs of unit vectors, so a positive J favours parallel spins.", "The response leaves out the U with which the crystal was relaxed.", "The Curie–Weiss temperature is much rougher than an ordering temperature, and can have the wrong sign where couplings compete.", "A coupling's neighbours are the number of such pairs that an atom of its first site has, on average.", "The remaining notes are on the crystal's structure and ground state.", "r²SCAN+U+rVV10 can choose the wrong magnetic order, or give one to a crystal that really has none."], "caution": "Some of these results are doubtful; see the notes after them.", "values": {"curie_temperature_K": null, "mean_field_temperature_K": 55, "curie_weiss_temperature_K": 55, "model_keeps_the_order": true, "magnon_bandwidth_meV": 116, "spin_wave_stiffness_meV_Å2": 68, "exchange_stiffness_pJ_per_m": 0.09, "mean_spins_with_what_they_induce_μB": {"Cu": 0.5}, "chief_couplings": [{"pair": "Cu–Cu", "distance_Å": 2.88, "neighbours": 1, "J_meV": 1.35}, {"pair": "Cu–Cu", "distance_Å": 5.19, "neighbours": 1, "J_meV": 0.05}, {"pair": "Cu–Cu", "distance_Å": 6.99, "neighbours": 2, "J_meV": 6.44}, {"pair": "Cu–Cu", "distance_Å": 7.25, "neighbours": 4, "J_meV": 0.12}]}, "structure": {"cell": {"a": 12.702, "b": 6.995, "c": 7.582, "beta": 118.67}, "sites": [["Rb", "4i", 0.2236, 0, 0.7084], ["Na", "2a", 0, 0, 0], ["Cu", "4i", 0.441, 0, 0.2834], ["Cl", "4i", 0.2466, 0, 0.1608], ["Cl", "8j", 0.0503, 0.249, 0.3067]], "relaxed_in": "r²SCAN+U+rVV10 (U = 3 eV on Cu)", "starting_structure": "a calculated one from the Alexandria database"}, "ground_state": {"method": "r²SCAN+U+rVV10", "program": "dft", "energy_above_hull_meV_per_atom": 60, "magnetic_order": "ferromagnetic", "kind_of_order_is_decided_in_this_method": false}, "notes_on_the_results": {"notes": ["An oxide or a halide without a gap is often a false metal, whose couplings can be far from the real crystal's.", "In this calculation it is a metal.", "All of one atom's couplings add up to: Cu +14.2 meV. The model fades them out between 12 and 24 Å, and each sum is of the faded ones, though the chief couplings are given whole.", "In the model this order is stable against every small turn, so no spiral, canting or other order lies lower.", "In a classical Monte Carlo (UppASD) it orders at 19 K, against 55 K in mean field. In one direction the order has next to no stiffness, so the Monte Carlo's figure depends much on the shape of the sample that was simulated, and isn't given as a value.", "The magnons are from linear spin-wave theory without anisotropy. Their stiffness is the geometric mean of three principal values that run from 8.9 to 1100 meV Å². The higher magnons would be broadened by the electrons' spin flips. The model holds these small moments at a fixed size, so its magnons may be far off.", "The response is on a k-mesh of 336 points, with a smearing of 0.1 eV.", "A metal's distant couplings converge slowly. In our test on 142 metals of up to 16 atoms, by the force theorem, a k-mesh 1.5 times as fine, with the couplings faded out by 36 Å, changed the mean-field temperature by a median 1%. It changed those stiffnesses and magnon speeds that we would give as values by a median 3%, and one in ten by over 14%, and it reversed the order's stability against small turns in 9 of the metals.", "The remaining notes are on the crystal's structure and ground state.", "The magnetic order is undecided, since the lowest states are too close to rank with confidence.", "The ground state's Fermi level lies about 0.2 eV above a gap of about 0.5 eV, with 1 electron between them for every 11 atoms, and about 0.3 eV below a gap of about 3.4 eV, with 1 hole between them for every 11 atoms.", "The crystal comes out as a metal with its U, which suits insulators: a U favours moments, and an order of charges or orbitals that would open a gap can be missed."]}, "run_times": {"this_property": ["r²SCAN single point (11 atoms, 48 k-points, spin-polarised, light settings): 28 s on 4 vCPUs (Intel Xeon).", "r²SCAN single point with exchange couplings (11 atoms, 336 k-points, spin-polarised): 7.2 min on 16 vCPUs (Intel Xeon).", "UppASD, classical Heisenberg Monte Carlo temperature scan with the model's ground state and spin waves (2 spins and 392 couplings per cell, supercells of some thousands of spins): 2.3 min on 2 vCPUs (AMD EPYC).", "Together these used 2.0 vCPU-hours."]}}